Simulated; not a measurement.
{"step": "PH3* → PH2* + H*", "face": "Ru(0001)", "about": "Part of a network of reactions for the thermal atomic layer deposition of Ru on itself. The slab was cut from the crystal at rev-vdW-DF2's lattice (a = 2.711, c = 4.276 Å), and is 6.4 Å thick, with its lowest 50% of atoms held. In rev-vdW-DF2's tests of this slab with Cl, CO and an adatom, a finer k-mesh than the energies' moved an energy of adsorption by up to 0.01 eV (0.5%), a wider cell (where the site was the same) by 0.01 eV (0.6%), and more held layers by 0.07 eV (3.3%), where the percentages are of those energies' mean size.", "method": "Plane-wave PAW DFT in our DFT code. rev-vdW-DF2 made the structures and vibrations, from starts that learned potentials proposed, and r²SCAN+rVV10, optB88-vdW and RPBE are single points on those structures. optB88-vdW is close kin to rev-vdW-DF2, so their agreement shows little, and RPBE has no dispersion, so it binds large fragments too weakly. A star marks what is adsorbed. Each fragment is alone in its cell on a clean face, where a film that grows is crowded and rough. Energies are electronic, with no zero-point energy unless they say so. The slab is Ru64, with its lowest 32 atoms held, in a cell of 1.02 nm² by 22.5 Å, with a dipole correction. Its k-mesh is 2×2 shifted for structures and 3×3 shifted for energies, which are extrapolated from a Gaussian smearing of 0.2 eV. Each energy had a search for lower electronic states. rev-vdW-DF2's also tested for a magnet, and the other methods have spin only where it found one. Wavenumbers are with the slab held still, so by the reduced mass the stretch of a bond to one of its atoms is too low, by up to about half where that atom is much the lighter. Reactants and products are each at their lowest found, and apart, from runs that aren't among those timed here. Free molecules and solids were relaxed in rev-vdW-DF2 too, in cells and meshes of their own, and each method has one cutoff for them and the slab. Atoms count as bonded within 1.22 times the sum of their covalent radii plus 0.1 Å, and hollows of different stacking aren't told apart.", "search": "The learned potential PET-MAD began 18 scans and 40 guesses with the bonds half made, and refined the lowest, which it also tried at 24 other places. Another learned potential climbed from 32 copies of the lowest tops. DFT tried 1 of the lowest paths, and a lower one may exist. Moves between sites and conformers are taken to be faster than the step. One calculator jumped between all these structures, which is the likely cause of any warning on its trajectory's energy.", "known_errors": ["Against 15 barriers of small molecules on Ru, Rh, Ir and NiAl, derived from measurements (three are those of functionals that match molecular beams, one of them RPBE), the mean absolute error was 0.41 eV (46% of the mean size) in rev-vdW-DF2, 0.50 (55%) in r²SCAN+rVV10, 0.35 (39%) in optB88-vdW and 0.16 (18%) in RPBE. On average rev-vdW-DF2 put the 7 from the gas 0.56 eV (77%) too low, the 5 splittings on the surface 0.29 eV (31%) too low and the 3 recombinations 0.28 eV (22%) too high. In rev-vdW-DF2, 29 differences between them of over 0.2 eV (0.87 on average) were 58% off, and 86% had the right sign. So rev-vdW-DF2 missed our pass mark (0.2 eV and 25%, with differences under 50% off and 85% right in sign). RPBE met it. Trends between faces are barely tested. No measured case had a halogen, a precursor or a large ligand, or was on Mo or a silicide.", "A random 162 steps were searched again on PET-MAD alone, about three times as hard and from another seed. In rev-vdW-DF2 its top was over 0.1 eV lower (about 14% of a typical barrier) in 24, and that much higher in 11. Only 10 of the lower ones were converged saddles that lead to the products, and those were at most 0.5 eV lower.", "As a test of the program alone, VASP made r²SCAN+rVV10 single points on the same structures for 1099 steps of smaller fragments without spin. Its barriers differed from our DFT code's by a mean 0.004 eV (0.6% of their mean size), and by at most 0.03."], "outcome": "The top is a saddle that was converged on DFT's forces, with a negative curvature along its mode. DFT relaxations from its two sides gave the structures before and after it. Those could stop at 0.05 eV/Å, so either may be a shelf and no true minimum. The saddle's mode hardly changes the reacting P–H distance, so it's mainly another motion, such as a turn, a slide or an approach to the slab.", "top_above_the_reactants_eV": {"rev-vdW-DF2": 0.06, "r²SCAN+rVV10": 0.04, "optB88-vdW": 0.08, "RPBE": 0.1, "range": "0.06 eV, of values near zero (0.04 eV without RPBE)"}, "top_above_the_free_molecule_eV": {"rev-vdW-DF2": -1.58, "r²SCAN+rVV10": -1.81, "optB88-vdW": -1.53, "RPBE": -0.96, "range": "0.85 eV, 58% of their mean size (0.28 eV without RPBE)", "signs": "agree"}, "reaction_energy_eV": {"rev-vdW-DF2": -1.2, "r²SCAN+rVV10": -1.35, "optB88-vdW": -0.98, "RPBE": -0.95, "range": "0.40 eV, 36% of their mean size (0.37 eV without RPBE)", "signs": "agree"}, "rates": {"about": "By transition-state theory, at kT/h over the highest in free energy of the top and the two sides, with no tunnelling, diffusion or count of equivalent paths. Where two fragments meet, a constant is per site, and is to be multiplied by both coverages. The adsorbate's atoms vibrate harmonically on a rigid slab, with imaginary modes and those under 50 cm⁻¹ raised to that, which understates the entropy of what is loosely bound.", "°C": [200, 300, 400], "forward": {"rev-vdW-DF2_zero_point_change_to_the_top_eV": -0.02, "rev-vdW-DF2_prefactor_over_the_top_at_300_°C_per_s": "5.6e+11", "log10_rate_constant_per_s": {"rev-vdW-DF2": [11.3, 11.4, 11.5], "r²SCAN+rVV10": [11.5, 11.6, 11.6], "optB88-vdW": [11.1, 11.2, 11.3], "RPBE": [10.8, 11.0, 11.1], "range": [0.7, 0.6, 0.5], "range_without_RPBE": [0.4, 0.4, 0.3]}}, "backward": {"rev-vdW-DF2_zero_point_change_to_the_top_eV": 0.17, "rev-vdW-DF2_prefactor_over_the_top_at_300_°C_per_s": "1.2e+13", "log10_rate_constant_per_s": {"rev-vdW-DF2": [-2.1, 0.5, 2.4], "r²SCAN+rVV10": [-3.6, -0.7, 1.4], "optB88-vdW": [-0.1, 2.2, 3.8], "RPBE": [0.0, 2.3, 3.9], "range": [3.6, 3.0, 2.5], "range_without_RPBE": [3.5, 2.9, 2.4]}}, "from_the_gas": {"about": "Of an ideal gas that is trapped at every collision, and then either leaves or takes this step, on 15 sites a nm².", "collisions_per_site_and_s_at_10_Pa": [14000.0, 13000.0, 12000.0], "log10_chance_per_collision": {"rev-vdW-DF2": [0.0, 0.0, 0.0], "r²SCAN+rVV10": [0.0, 0.0, 0.0], "optB88-vdW": [0.0, 0.0, 0.0], "RPBE": [0.0, 0.0, 0.0], "range": [0.0, 0.0, 0.0], "range_without_RPBE": [0.0, 0.0, 0.0]}}}, "in_rev-vdW-DF2": {"apart": {"PH3*": "P to 1 Ru", "H*": "H to 3 Ru", "PH2*": "P to 3 Ru; H to 1 Ru (×2)"}, "along_the_path": {"before": {"eV_against_the_top_on_the_structures_mesh": -0.06, "parting_P1–H2_Å": 1.43, "bonded": "P to 1 Ru"}, "top": {"eV_against_the_top_on_the_structures_mesh": 0.0, "parting_P1–H2_Å": 1.44, "bonded": "P to 1 Ru"}, "after": {"eV_against_the_top_on_the_structures_mesh": -1.0, "parting_P1–H2_Å": 3.04, "bonded": "P to 2 Ru; H to 3 Ru"}}, "at_the_top": {"bonds_to_the_slab_Å": {"P1–Ru(s)": [2.3]}, "own_bonds_Å": {"P1–H2": 1.44, "P1–H3": 1.43, "P1–H4": 1.43}, "bader_charge_e": 0.13, "bader_charges_e": {"P1": 1.46, "H2": -0.45, "H3": -0.44, "H4": -0.44}, "work_function_eV": {"clean": 5.3, "with_it": 4.7}, "d_band_centre_of_the_bonded_atoms_when_clean_eV": -1.46, "largest_move_of_a_slab_atom_Å": 0.06, "wavenumbers_cm-1": "85i 71 180 280 440 506 972 1028 1053 2194 2290 2294", "structure_Å": "P1 0.00 0.00 2.25; H2 -1.42 0.01 2.50; H3 0.34 1.07 3.12; H4 0.32 -1.09 3.11; Ru(s) 0.70 0.02 0.06"}}, "notes": ["No barrier was sought between the gas and its adsorbed state."], "run_times": ["a search for a fragment's poses with the learned potential PET-MAD (68 atoms): 203 s on 16 vCPUs (AMD EPYC).", "a search for a step's saddles with the learned potential PET-MAD (68 atoms): 1,058 s on 16 vCPUs (AMD EPYC).", "rev-vdW-DF2 search for a saddle and its ends in our DFT code, with the learned potential PET-MAD choosing the steps (68 atoms): 500 s on 16 vCPUs (AMD EPYC).", "rev-vdW-DF2 relaxation of a slab in our DFT code (64 atoms): 29 s on 16 vCPUs (AMD EPYC).", "rev-vdW-DF2 single point on a slab in our DFT code, with a search for lower electronic states, 3 runs (64 to 68 atoms): 16 to 310 s each on 16 vCPUs (AMD EPYC).", "r²SCAN+rVV10 single point on a slab in our DFT code, with a search for lower electronic states, 2 runs (64 to 68 atoms): 130 to 131 s each on 16 vCPUs (AMD EPYC).", "optB88-vdW single point on a slab in our DFT code, with a search for lower electronic states, 2 runs (64 to 68 atoms): 32 to 81 s each on 16 vCPUs (AMD EPYC).", "RPBE single point on a slab in our DFT code, with a search for lower electronic states, 2 runs (64 to 68 atoms): 24 to 52 s each on 16 vCPUs (AMD EPYC).", "searches for saddles and their ends with a learned potential, and not DFT (68 atoms): 6 s on one shared H100.", "rev-vdW-DF2 force constants of an adsorbate by finite differences in our DFT code (68 atoms): 349 s on 16 vCPUs (AMD EPYC)."]}